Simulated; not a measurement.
{"material": "amorphous Al₀.₆Ti₀.₄O₁.₇ on monolayer MoTe₂", "family": "amorphous insulators on monolayer channels", "design": {"channel": "MoTe2", "host": "Al", "guest": "Ti", "share": 0.4, "nitrogen": 0}, "what": "one periodic stack of amorphous Al₀.₆Ti₀.₄O₁.₇ and monolayer MoTe₂, with two interfaces", "formula": "Al34Mo12Ti23H8O101Te24", "method": "A stack is periodic, with one perfect trigonal prismatic sheet of 12 formula units between the two faces of a film of the insulator. The film was melted and quenched alone by the learned potential PET-MAD, with every mass set to 25 u, and four hydrogens on each face, which extra anions balance (two H₂O in an oxide). Restraints kept it within 21 Å, the anions apart, and each hydrogen on an anion near its face. That potential, with D3's dispersion, laid the sheet on the film and set the stack's height. Then r²SCAN+rVV10 relaxed its atoms for up to about eight steps at Γ, and r²SCAN at one other k-point lined up the sheet and the film's middle by the potentials at their atoms. The insulator's edges are medians over 6 cells of the glass alone, which PET-MAD quenched and r²SCAN relaxed. They are from PBE0 with 1/ε∞ of exact exchange, in one snapshot of PET-MAD's zero-point and 300 K vibrations. The sheet is cut from the 2H crystal, as r²SCAN+rVV10 relaxes that. Its edges are the free sheet's in HSE06, each moved as spin–orbit coupling moves r²SCAN's. The code is our DFT code, but for the crystal, the spin–orbit shifts and the glass's ε∞, which are VASP's.", "check_against_measurements": {"summary": "This method failed its check, against 20 barriers for holes by photoemission on MoS₂ and WS₂ of one or more layers. A change of insulator was 1.31 eV off (root mean square), where 0.5 was allowed and predicting no change gives 1.28. The values were 1.0 eV off, and the worst, one each of TiO₂ and ZnO, 2.5 eV. Three changes of channel on silica were 0.95 eV off, against 0.57. Six conduction edges by internal photoemission were from 0.4 eV too low to 1.4 eV too high. These figures are from before hydrogen was tethered to the anions in the melt. The channel's gap, which the barrier for electrons subtracts, is unchecked, as are the density, the permittivity and the bonds.", "properties": {}}, "caveats": ["The barriers rest on the dipoles of the film's faces, which the potential and the assumed amount of hydrogen set, and the standard errors leave that out. The potential feels no long-range field, and nothing keeps a film unpolarised. So a stack's barriers are for the film's middle, between faces whose own can differ by 2 eV. An insulator that is grown on a sheet may meet it quite differently, and its screening of the sheet's gap isn't included.", "A stack has a gap if r²SCAN gives it over 0.3 eV at its one k-point. The others are averaged in, and the mean is unsound if they are the majority.", "By our own rule, a cell is partly crystallised if its cations' strongest Bragg peak is over half a perfect crystal's. Glassy ones have 0.15 to 0.4 of it, and some lie between.", "The hybrid's gaps of these glasses can miss those of real films by about 2 eV either way. Silica's is 9.9 eV against a measured 8.9 (Afanas'ev and Stesmans, 2000).", "The quick quench leaves defects in some films, such as molecules of water, or silicon with under four anions."], "this_stack": {"electron_barrier_ev": 1.116, "hole_barrier_ev": 3.364, "r2scan_gap_at_one_k_point_ev": 1.332}, "mean_of_all_stacks": {"electron_barrier_ev": 0.632, "hole_barrier_ev": 3.848, "percent_with_a_gap": 100.0}, "partly_crystallised": false, "strongest_bragg_peak_of_the_cations": 0.147, "closest_pair_across_without_hydrogen": {"atoms": "Te–Al", "angstrom": 2.99}, "hydrogens_on_no_anion": 0, "oxygens_with_two_or_more_hydrogens": 1, "quench_ps": 14.7, "structure_from_learned_potential": {"lattice_angstrom": [[12.271, 0.0, 0.0], [-6.135, 10.627, 0.0], [0.0, 0.0, 24.754]], "sites_fractional": [["Mo", 0.1728, 0.695, 0.0718], ["Te", 0.838, 0.36, 0.9979], ["Te", 0.84, 0.3622, 0.144], ["Mo", 0.3403, 0.028, 0.0741], ["Te", 0.0074, 0.6961, 0.9986], ["Te", 0.0056, 0.6925, 0.1449], ["Mo", 0.1733, 0.1975, 0.0736], ["Te", 0.8407, 0.8615, 0.999], ["Te", 0.837, 0.8612, 0.1448], ["Mo", 0.3388, 0.5272, 0.0713], ["Te", 0.0068, 0.1949, 0.9994], ["Te", 0.0034, 0.1976, 0.1426], ["Mo", 0.5055, 0.8611, 0.0716], ["Te", 0.1737, 0.5295, 0.9983], ["Te", 0.1723, 0.5278, 0.1439], ["Mo", 0.5044, 0.3594, 0.0717], ["Te", 0.1719, 0.029, 0.0043], ["Te", 0.1716, 0.0282, 0.146], ["Mo", 0.6724, 0.696, 0.0705], ["Te", 0.3381, 0.3593, 0.9993], ["Te", 0.3402, 0.3628, 0.1453], ["Mo", 0.8379, 0.0272, 0.0715], ["Te", 0.504, 0.6939, 0.9982], ["Te", 0.5058, 0.6942, 0.1439], ["Mo", 0.673, 0.195, 0.072], ["Te", 0.3388, 0.8628, 0.9996], ["Te", 0.3396, 0.8599, 0.1452], ["Mo", 0.8415, 0.5279, 0.0704], ["Te", 0.5044, 0.1921, 0.0002], ["Te", 0.5074, 0.1955, 0.1455], ["Mo", 0.0036, 0.8591, 0.0735], ["Te", 0.6716, 0.5263, 0.9987], ["Te", 0.6754, 0.5296, 0.1414], ["Mo", 0.0058, 0.3641, 0.0705], ["Te", 0.6718, 0.0278, 0.999], ["Te", 0.6721, 0.0276, 0.1442], ["O", 0.9175, 0.3134, 0.5962], ["Al", 0.5991, 0.6622, 0.7557], ["O", 0.2093, 0.9609, 0.4184], ["O", 0.3283, 0.3654, 0.6809], ["Ti", 0.1426, 0.9072, 0.6904], ["O", 0.6471, 0.2699, 0.298], ["O", 0.6244, 0.9287, 0.5673], ["Al", 0.9995, 0.2782, 0.3828], ["O", 0.0281, 0.7404, 0.8344], ["Al", 0.7531, 0.0121, 0.6097], ["O", 0.1243, 0.3581, 0.2601], ["Ti", 0.477, 0.7555, 0.565], ["O", 0.976, 0.931, 0.8413], ["Al", 0.5889, 0.3387, 0.6276], ["O", 0.1477, 0.4012, 0.627], ["Al", 0.9863, 0.2113, 0.2665], ["O", 0.0721, 0.7295, 0.7192], ["Al", 0.8507, 0.8017, 0.4875], ["Ti", 0.4447, 0.1575, 0.5471], ["O", 0.5769, 0.3973, 0.3707], ["Ti", 0.9745, 0.63, 0.7823], ["O", 0.7777, 0.9035, 0.3225], ["O", 0.9654, 0.4621, 0.6809], ["Al", 0.4052, 0.9315, 0.7483], ["O", 0.4283, 0.1144, 0.3965], ["Ti", 0.8009, 0.816, 0.6901], ["O", 0.3104, 0.1496, 0.5135], ["Ti", 0.805, 0.3002, 0.8056], ["O", 0.8995, 0.0898, 0.5803], ["O", 0.6967, 0.6683, 0.3888], ["O", 0.9616, 0.3036, 0.8077], ["O", 0.3618, 0.2445, 0.7704], ["O", 0.3241, 0.9373, 0.6872], ["O", 0.1594, 0.3967, 0.3745], ["O", 0.7511, 0.8523, 0.4695], ["O", 0.1196, 0.1732, 0.6045], ["O", 0.3809, 0.821, 0.5952], ["O", 0.0897, 0.5579, 0.3031], ["Ti", 0.2919, 0.1334, 0.3763], ["O", 0.964, 0.9008, 0.7165], ["Al", 0.6163, 0.8483, 0.4552], ["O", 0.7985, 0.6679, 0.5315], ["O", 0.2522, 0.7864, 0.4937], ["Ti", 0.106, 0.6015, 0.6935], ["Al", 0.2265, 0.4317, 0.6901], ["O", 0.6769, 0.6563, 0.2761], ["Al", 0.279, 0.2281, 0.6292], ["Al", 0.941, 0.7699, 0.578], ["O", 0.3417, 0.6326, 0.3147], ["O", 0.6379, 0.6572, 0.6861], ["O", 0.2861, 0.6123, 0.4229], ["Al", 0.1888, 0.6348, 0.4661], ["O", 0.4227, 0.2191, 0.619], ["O", 0.88, 0.4691, 0.8366], ["Al", 0.7662, 0.7496, 0.3309], ["O", 0.551, 0.4258, 0.2625], ["Al", 0.2924, 0.4675, 0.4177], ["Ti", 0.721, 0.0564, 0.7172], ["Al", 0.4421, 0.3781, 0.7274], ["O", 0.34, 0.3487, 0.5699], ["O", 0.837, 0.5172, 0.3535], ["O", 0.7211, 0.2754, 0.4088], ["Ti", 0.478, 0.2095, 0.8115], ["O", 0.3279, 0.5882, 0.5666], ["O", 0.8418, 0.0604, 0.7711], ["O", 0.4398, 0.5203, 0.3926], ["O", 0.5568, 0.8073, 0.3855], ["O", 0.9273, 0.3558, 0.3508], ["O", 0.1437, 0.3572, 0.7486], ["O", 0.9147, 0.2172, 0.4416], ["O", 0.0704, 0.1231, 0.7684], ["O", 0.1172, 0.0342, 0.3486], ["O", 0.7542, 0.7991, 0.7658], ["Al", 0.9745, 0.5649, 0.5084], ["Ti", 0.7524, 0.1666, 0.4451], ["O", 0.823, 0.7463, 0.6274], ["Al", 0.8459, 0.2985, 0.6658], ["O", 0.7257, 0.3245, 0.6303], ["O", 0.7284, 0.1175, 0.6485], ["O", 0.9932, 0.0713, 0.2486], ["O", 0.2215, 0.9794, 0.8819], ["O", 0.5512, 0.6566, 0.5825], ["O", 0.214, 0.0946, 0.6807], ["O", 0.6367, 0.4875, 0.5968], ["O", 0.2549, 0.5835, 0.7082], ["Al", 0.6887, 0.4902, 0.5244], ["Ti", 0.3607, 0.9667, 0.4326], ["O", 0.4824, 0.752, 0.4941], ["Al", 0.661, 0.6316, 0.6172], ["O", 0.8293, 0.4585, 0.5328], ["O", 0.54, 0.8807, 0.277], ["O", 0.8394, 0.2049, 0.2613], ["O", 0.3159, 0.79, 0.777], ["Ti", 0.0539, 0.8585, 0.3819], ["O", 0.554, 0.5013, 0.7709], ["O", 0.7709, 0.2373, 0.736], ["O", 0.7151, 0.1796, 0.8545], ["O", 0.3661, 0.2037, 0.3134], ["O", 0.5861, 0.3064, 0.539], ["O", 0.2836, 0.4236, 0.4853], ["Al", 0.0102, 0.2405, 0.6174], ["O", 0.9497, 0.2185, 0.6854], ["Al", 0.3868, 0.7259, 0.3743], ["O", 0.7534, 0.9302, 0.6694], ["O", 0.7093, 0.4898, 0.4534], ["Ti", 0.4128, 0.4984, 0.5405], ["O", 0.4586, 0.0396, 0.4959], ["O", 0.7269, 0.1885, 0.5196], ["O", 0.4261, 0.1936, 0.8795], ["Al", 0.5271, 0.3048, 0.3121], ["Ti", 0.2475, 0.2472, 0.491], ["Al", 0.1134, 0.4458, 0.7982], ["O", 0.484, 0.6906, 0.7691], ["Ti", 0.772, 0.2425, 0.3188], ["Ti", 0.9965, 0.5662, 0.3615], ["O", 0.5606, 0.9681, 0.7286], ["O", 0.2827, 0.2532, 0.4181], ["O", 0.0792, 0.7356, 0.3569], ["Al", 0.3988, 0.9622, 0.624], ["Al", 0.1059, 0.903, 0.8332], ["Ti", 0.6458, 0.9291, 0.3339], ["O", 0.6483, 0.3341, 0.7993], ["Al", 0.3344, 0.6606, 0.778], ["O", 0.9786, 0.1592, 0.3376], ["O", 0.3694, 0.8552, 0.3886], ["O", 0.1546, 0.6496, 0.6189], ["O", 0.0298, 0.7102, 0.5425], ["O", 0.1767, 0.9716, 0.7709], ["O", 0.4466, 0.0665, 0.7875], ["O", 0.5285, 0.0805, 0.5907], ["Ti", 0.9724, 0.0075, 0.3143], ["O", 0.0692, 0.8441, 0.6285], ["O", 0.5398, 0.5096, 0.4957], ["Al", 0.7182, 0.4128, 0.3977], ["O", 0.2805, 0.9556, 0.5788], ["O", 0.7104, 0.0886, 0.3584], ["Al", 0.1694, 0.5283, 0.5856], ["O", 0.6333, 0.9984, 0.4625], ["Al", 0.5869, 0.0361, 0.53], ["Al", 0.2079, 0.1221, 0.7502], ["Al", 0.0167, 0.0627, 0.5536], ["O", 0.0634, 0.5474, 0.7715], ["O", 0.0304, 0.5761, 0.439], ["O", 0.2524, 0.5458, 0.8271], ["O", 0.1044, 0.5356, 0.523], ["Ti", 0.1865, 0.4913, 0.3062], ["Ti", 0.2057, 0.7923, 0.5642], ["Ti", 0.9168, 0.9554, 0.7817], ["Ti", 0.5794, 0.5254, 0.4175], ["Al", 0.7874, 0.3161, 0.5657], ["O", 0.9482, 0.804, 0.4354], ["Al", 0.9946, 0.2123, 0.7536], ["O", 0.9594, 0.9035, 0.5409], ["O", 0.9305, 0.8322, 0.3235], ["O", 0.8189, 0.5819, 0.7543], ["O", 0.5723, 0.3733, 0.6975], ["O", 0.0847, 0.1485, 0.4947], ["Al", 0.6709, 0.4565, 0.7538], ["H", 0.5807, 0.4183, 0.2273], ["H", 0.6816, 0.6975, 0.2425], ["H", 0.6029, 0.5235, 0.2711], ["H", 0.4713, 0.7947, 0.2722], ["H", 0.3473, 0.1089, 0.8842], ["H", 0.7365, 0.1164, 0.8635], ["H", 0.8197, 0.4776, 0.8586], ["H", 0.188, 0.9768, 0.9173]]}, "structure_after_r2scan": {"lattice_angstrom": [[12.271, 0.0, 0.0], [-6.135, 10.627, 0.0], [0.0, 0.0, 24.754]], "sites_fractional": [["Mo", 0.1757, 0.7396, 0.0728], ["Te", 0.8412, 0.401, 0.9985], ["Te", 0.8417, 0.4033, 0.1472], ["Mo", 0.3452, 0.0665, 0.0737], ["Te", 0.0088, 0.7363, 0.9992], ["Te", 0.0075, 0.7341, 0.1463], ["Mo", 0.1762, 0.24, 0.0742], ["Te", 0.8412, 0.9013, 0.9984], ["Te", 0.8373, 0.8983, 0.1463], ["Mo", 0.343, 0.5664, 0.0727], ["Te", 0.0076, 0.235, 0.0007], ["Te", 0.0045, 0.2343, 0.1437], ["Mo", 0.5029, 0.8982, 0.0727], ["Te", 0.1743, 0.5691, 0.0011], ["Te", 0.1749, 0.5696, 0.1443], ["Mo", 0.5026, 0.3973, 0.0729], ["Te", 0.1743, 0.0697, 0.0049], ["Te", 0.1745, 0.0671, 0.1451], ["Mo", 0.6742, 0.739, 0.0713], ["Te", 0.3402, 0.4005, 0.9991], ["Te", 0.3416, 0.4024, 0.1474], ["Mo", 0.841, 0.0644, 0.0728], ["Te", 0.5053, 0.7341, 0.999], ["Te", 0.5073, 0.7342, 0.1452], ["Mo", 0.6773, 0.2393, 0.0734], ["Te", 0.3413, 0.9021, 0.999], ["Te", 0.3411, 0.9006, 0.1473], ["Mo", 0.8461, 0.5675, 0.0719], ["Te", 0.5092, 0.2346, 0.0008], ["Te", 0.5088, 0.2343, 0.1462], ["Mo", 0.0018, 0.8971, 0.0735], ["Te", 0.6737, 0.5666, 0.0009], ["Te", 0.6765, 0.5696, 0.1411], ["Mo", 0.0038, 0.4011, 0.0729], ["Te", 0.6735, 0.0677, 0.0015], ["Te", 0.6727, 0.0666, 0.1445], ["O", 0.9187, 0.3043, 0.5956], ["Al", 0.5981, 0.6511, 0.7557], ["O", 0.2111, 0.9546, 0.418], ["O", 0.3284, 0.3549, 0.6812], ["Ti", 0.1397, 0.8952, 0.6914], ["O", 0.65, 0.2659, 0.3008], ["O", 0.6228, 0.9187, 0.567], ["Al", 0.0004, 0.2705, 0.383], ["O", 0.0267, 0.7281, 0.835], ["Al", 0.7532, 0.0017, 0.6087], ["O", 0.1284, 0.3534, 0.2612], ["Ti", 0.4764, 0.745, 0.5655], ["O", 0.9707, 0.917, 0.8409], ["Al", 0.5892, 0.3288, 0.6283], ["O", 0.1479, 0.3911, 0.6267], ["Al", 0.9892, 0.2072, 0.2639], ["O", 0.0715, 0.7187, 0.7195], ["Al", 0.8505, 0.7935, 0.487], ["Ti", 0.4449, 0.1497, 0.5466], ["O", 0.5773, 0.391, 0.3701], ["Ti", 0.9735, 0.6184, 0.7828], ["O", 0.7787, 0.899, 0.3224], ["O", 0.964, 0.4516, 0.6804], ["Al", 0.4031, 0.9189, 0.7472], ["O", 0.4316, 0.1064, 0.3958], ["Ti", 0.7998, 0.8053, 0.69], ["O", 0.3063, 0.1385, 0.5154], ["Ti", 0.8012, 0.2874, 0.8054], ["O", 0.9005, 0.0804, 0.5801], ["O", 0.697, 0.6638, 0.3884], ["O", 0.9589, 0.2917, 0.8066], ["O", 0.3607, 0.2336, 0.7711], ["O", 0.3208, 0.9244, 0.6869], ["O", 0.1604, 0.3887, 0.3763], ["O", 0.7515, 0.8457, 0.4701], ["O", 0.1207, 0.1633, 0.6043], ["O", 0.3804, 0.8121, 0.5945], ["O", 0.0927, 0.5531, 0.3052], ["Ti", 0.2947, 0.1245, 0.3746], ["O", 0.9623, 0.8903, 0.7164], ["Al", 0.6149, 0.8385, 0.4553], ["O", 0.7997, 0.6596, 0.5307], ["O", 0.2533, 0.7803, 0.4933], ["Ti", 0.105, 0.5907, 0.6934], ["Al", 0.2265, 0.4217, 0.6899], ["O", 0.6803, 0.6516, 0.2755], ["Al", 0.2792, 0.2174, 0.6296], ["Al", 0.94, 0.7607, 0.5779], ["O", 0.3442, 0.6204, 0.3154], ["O", 0.6369, 0.6455, 0.6864], ["O", 0.2882, 0.6088, 0.4223], ["Al", 0.1896, 0.6295, 0.4653], ["O", 0.4235, 0.2097, 0.6191], ["O", 0.881, 0.4573, 0.8355], ["Al", 0.767, 0.7446, 0.3303], ["O", 0.5479, 0.4212, 0.2625], ["Al", 0.2939, 0.4652, 0.4182], ["Ti", 0.7189, 0.0455, 0.716], ["Al", 0.4414, 0.3667, 0.7283], ["O", 0.3416, 0.3406, 0.57], ["O", 0.8368, 0.5092, 0.3525], ["O", 0.7238, 0.2706, 0.4117], ["Ti", 0.4784, 0.1974, 0.8111], ["O", 0.3275, 0.5785, 0.5672], ["O", 0.8392, 0.0498, 0.7695], ["O", 0.4405, 0.5124, 0.394], ["O", 0.5576, 0.8018, 0.3854], ["O", 0.9298, 0.3502, 0.352], ["O", 0.1417, 0.3458, 0.7477], ["O", 0.9146, 0.208, 0.4417], ["O", 0.0681, 0.1117, 0.7685], ["O", 0.1195, 0.028, 0.3477], ["O", 0.7525, 0.7885, 0.7653], ["Al", 0.9741, 0.5565, 0.508], ["Ti", 0.7522, 0.1574, 0.4449], ["O", 0.8212, 0.7348, 0.6272], ["Al", 0.8453, 0.2874, 0.6652], ["O", 0.7254, 0.3136, 0.6293], ["O", 0.7283, 0.1072, 0.6474], ["O", 0.9953, 0.0664, 0.2477], ["O", 0.2115, 0.9695, 0.8854], ["O", 0.5504, 0.6457, 0.5832], ["O", 0.2136, 0.0841, 0.6817], ["O", 0.6383, 0.4773, 0.5967], ["O", 0.2547, 0.5732, 0.708], ["Al", 0.6882, 0.4817, 0.5236], ["Ti", 0.3611, 0.9589, 0.4319], ["O", 0.4821, 0.739, 0.4945], ["Al", 0.6596, 0.6199, 0.6177], ["O", 0.829, 0.4487, 0.5322], ["O", 0.5458, 0.8934, 0.279], ["O", 0.8409, 0.1999, 0.262], ["O", 0.3156, 0.7791, 0.7775], ["Ti", 0.054, 0.8538, 0.3807], ["O", 0.5537, 0.4908, 0.7715], ["O", 0.7692, 0.2262, 0.7352], ["O", 0.7096, 0.1668, 0.8533], ["O", 0.3687, 0.1957, 0.3118], ["O", 0.584, 0.298, 0.5369], ["O", 0.2834, 0.4147, 0.4849], ["Al", 0.0106, 0.2304, 0.6169], ["O", 0.9486, 0.2079, 0.6847], ["Al", 0.3886, 0.7208, 0.3719], ["O", 0.7527, 0.9194, 0.6684], ["O", 0.711, 0.4841, 0.4524], ["Ti", 0.4128, 0.4896, 0.54], ["O", 0.4574, 0.0318, 0.4961], ["O", 0.7261, 0.1774, 0.5203], ["O", 0.4245, 0.1734, 0.8785], ["Al", 0.5291, 0.3011, 0.3105], ["Ti", 0.248, 0.2382, 0.4903], ["Al", 0.111, 0.4333, 0.7979], ["O", 0.4827, 0.6793, 0.7688], ["Ti", 0.7763, 0.2386, 0.319], ["Ti", 0.997, 0.5617, 0.3615], ["O", 0.5575, 0.9556, 0.7256], ["O", 0.2871, 0.2414, 0.4183], ["O", 0.0794, 0.7312, 0.3558], ["Al", 0.3971, 0.9523, 0.624], ["Al", 0.1021, 0.8907, 0.8349], ["Ti", 0.6497, 0.9272, 0.3349], ["O", 0.649, 0.3242, 0.7988], ["Al", 0.3333, 0.6494, 0.7782], ["O", 0.9804, 0.1545, 0.3363], ["O", 0.3677, 0.8475, 0.3872], ["O", 0.1545, 0.6388, 0.6188], ["O", 0.0294, 0.7003, 0.5434], ["O", 0.1731, 0.9593, 0.7721], ["O", 0.4451, 0.0556, 0.7847], ["O", 0.5262, 0.0708, 0.5907], ["Ti", 0.9745, 0.0038, 0.3132], ["O", 0.0662, 0.8345, 0.6295], ["O", 0.5414, 0.5016, 0.496], ["Al", 0.7181, 0.4049, 0.3968], ["O", 0.2775, 0.9436, 0.5791], ["O", 0.7165, 0.0857, 0.361], ["Al", 0.1685, 0.5177, 0.5851], ["O", 0.6297, 0.9878, 0.4627], ["Al", 0.5854, 0.0269, 0.53], ["Al", 0.2071, 0.1109, 0.7514], ["Al", 0.018, 0.0543, 0.5529], ["O", 0.0641, 0.5371, 0.7709], ["O", 0.0313, 0.5719, 0.4389], ["O", 0.2507, 0.533, 0.8264], ["O", 0.1058, 0.5289, 0.5223], ["Ti", 0.1879, 0.484, 0.3076], ["Ti", 0.2057, 0.7815, 0.5638], ["Ti", 0.915, 0.9454, 0.7815], ["Ti", 0.5818, 0.5197, 0.4172], ["Al", 0.7888, 0.3068, 0.5649], ["O", 0.9496, 0.7995, 0.4349], ["Al", 0.9925, 0.2012, 0.753], ["O", 0.9603, 0.8949, 0.5405], ["O", 0.9311, 0.8273, 0.3231], ["O", 0.8193, 0.5729, 0.7534], ["O", 0.5723, 0.3632, 0.6979], ["O", 0.0848, 0.1419, 0.4942], ["Al", 0.6713, 0.4472, 0.7543], ["H", 0.4918, 0.4048, 0.2322], ["H", 0.7134, 0.6823, 0.2399], ["H", 0.6047, 0.5193, 0.2688], ["H", 0.506, 0.8235, 0.2539], ["H", 0.3447, 0.0896, 0.8843], ["H", 0.7164, 0.0951, 0.8645], ["H", 0.8287, 0.467, 0.862], ["H", 0.1769, 0.987, 0.9171]]}, "definitions": "The barrier for holes is the channel's valence edge less the insulator's, and that for electrons is the insulator's conduction edge less the channel's. By our own rule, the glass's valence edge passes over one filled level for every 20 anions, which in oxides usually puts it 0.2 to 0.7 eV under the highest, and with nitrogen can put it further. Its conduction edge passes over up to as many empty levels that are spread over fewer than ten atoms.", "run_times": ["r²SCAN and HSE06 on the channel in our DFT code, 2 runs (3 to 12 atoms): 17 to 235 s each on 16 vCPUs (AMD EPYC, Intel Xeon).", "melt, quench and vibrations of the glass with PET-MAD, 6 runs (116 atoms): 2,642 to 3,675 s each on 4 vCPUs (AMD EPYC).", "r²SCAN relaxation of the glass in our DFT code, 6 runs (116 atoms): 158 to 396 s each on 16 vCPUs (AMD EPYC, Intel Xeon).", "levels of the glass in our DFT code, once with HSE06 and twice with dielectric-dependent PBE0, 6 runs (116 atoms): 231 to 496 s each on 16 vCPUs (AMD EPYC, Intel Xeon).", "melt and quench of the film with PET-MAD, 16 runs (166 atoms): 1,756 to 3,753 s each on 4 vCPUs (AMD EPYC, Intel Xeon).", "relaxation of the sheet on the film with PET-MAD and D3, 16 runs (202 atoms): 472 to 1,254 s each on 4 vCPUs (AMD EPYC).", "r²SCAN+rVV10 relaxation of the stack in our DFT code, 16 runs (202 atoms): 132 to 558 s each on 16 vCPUs (AMD EPYC, Intel Xeon)."]}